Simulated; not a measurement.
{"formula": "Ca3Cr2Si3O12", "space_group": "Ia-3d", "property": "relaxed structure and ground state", "method": {"name": "BLYP", "program": "dft", "in_general": "The crystal is relaxed with density functional theory in a plane-wave PAW code, using BLYP, a GGA functional, with spin. DFT starts from a learned potential's guess (PET-MAD or PET-OMat) where that lies near the starting structure, and from the starting structure too where the guess goes far. A few collinear magnetic orders are tried wherever a moment survives, and the relaxation keeps the starting symmetry unless such an order lowers it. All this is at 0 K, for perfectly ordered crystals, without zero-point energy, spin–orbit coupling, a Hubbard U or long-range dispersion forces."}, "structure": {"cell": {"a": 12.213}, "sites": [["Ca", "24c", 0.125, 0, 0.25], ["Cr", "16a", 0, 0, 0], ["Si", "24d", 0.375, 0, 0.25], ["O", "96h", 0.0391, 0.0466, 0.6549]], "relaxed_in": "BLYP", "starting_structure": "a measured one from the Crystallography Open Database", "before_relaxation": {"space_group": "Ia-3d", "cell": {"a": 11.997}, "sites": [["Ca", "24c", 0.125, 0, 0.25], ["Cr", "16a", 0, 0, 0], ["Si", "24d", 0.375, 0, 0.25], ["O", "96h", 0.0392, 0.0477, 0.6543]]}}, "values": {"volume_Å3_per_atom": 11.39, "density_g_per_cm3": 3.65, "formation_energy_eV_per_atom": -2.867, "band_gap_eV": 2.3, "least_direct_gap_eV": 2.31, "magnetic_order": "antiferromagnetic", "net_spin_moment_μB_per_formula_unit": 0.0, "largest_atomic_spin_moment_μB": 2.42}, "measured": ["Measured at an unlisted temperature: a = 11.997 Å (Andrut and Wildner, Physics and Chemistry of Minerals, 2002; COD 9007149). The relaxed volume is 5.5% larger. In the measured cell, the relaxed fractional coordinates put every atom within 0.02 Å of its measured place."], "notes_on_the_results": {"notes": ["Relaxed Ca₃Cr₂Si₃O₁₂: space group Ia-3d, 80 atoms in the primitive cell, 11.39 Å³ per atom, 3.65 g/cm³", "Neighbours: Ca has 8 O (4 at 2.39 and 4 at 2.56 Å). Cr has 6 O at 2.03 Å [CrO₆ octahedron]. Si has 4 O at 1.67 Å [SiO₄ tetrahedron, angles 102 to 113°]. O has 1 Si at 1.67 Å, 1 Cr at 2.03 Å (Si–O–Cr 135°) and 2 Ca at 2.39 and 2.56 Å. The shortest Ca–Si distance is 3.05 Å, Ca–Cr 3.41 Å, Cr–Si 3.41 Å, Ca–Ca 3.74 Å and Si–Si 3.74 Å.", "Formation energy: −2.867 eV per atom, from fcc Ca (space group Fm-3m), antiferromagnetic bcc Cr (space group Im-3m), Si (space group Fd-3m) and O₂ molecules.", "Magnetism: antiferromagnetic, with no net moment. Spins are opposed in all of the Cr–Cr pairs at 5.29 Å and in none at 6.11 Å. The spins form alternating (100) layers, 3.1 Å apart. The moments within atomic spheres, whose radii are about 0.4 of each atom's shortest bond and so grow with it, are Cr ±2.42 μB.", "This is the lowest state found from 16 collinear starts. On the structure relaxed from parallel spins, rougher runs with fewer k-points give the states these energies in meV per Cr, by the share of Cr–Cr pairs that are opposed: this order (all at 5.29 Å and none at 6.11 Å), −3.1; 3/4 at 5.29 Å and 1/4 at 6.11 Å, −1.7; half at 5.29 Å and 1/3 at 6.11 Å, −0.7; 5/8 at 5.29 Å and half at 6.11 Å, −0.7; parallel, 0. With the full k-points, and relaxed only where that promised a gain, this state lies 3.1 meV per Cr below parallel spins. Relaxing this order promised next to no gain, so its structure is the one to which the parallel start relaxed. The list leaves out further states, from −0.2 up.", "Band gap (BLYP): 2.30 eV, indirect, from H to Γ. The least direct gap is 2.31 eV, at H."]}, "run_times": {"this_calculation": ["The learned potential PET-OMat, first guess at the structure, which DFT may not use (80 atoms): 15 s on 4 vCPUs (Intel Xeon).", "BLYP single point, 16 runs (spin-polarised): from 10 s (80 atoms, 2×2×2 k-mesh, light settings) to 90 s (80 atoms, 4×4×4 k-mesh) on 16 vCPUs (AMD EPYC), summing to 7.1 min.", "BLYP single point, 4 runs (80 atoms, 2×2×2 k-mesh, light settings): from 12 s to 35 s (spin-polarised) on 4 vCPUs (AMD EPYC), summing to 1.8 min.", "BLYP relaxation (80 atoms, 3×3×3 k-mesh, spin-polarised, 6 steps): 28 s on 16 vCPUs (AMD EPYC).", "BLYP single point with band energies, 2 runs (80 atoms, 4×4×4 k-mesh, spin-polarised): 40 s (bands at 8 k-points) and 92 s (bands at 12 k-points) on 16 vCPUs (AMD EPYC).", "Together these used 2.7 vCPU-hours."]}}